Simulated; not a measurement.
{"series": "cyclo[C(C)CHCHCHCH]* → cyclo[C(C)CCHCHCH]* + H*, on the clean faces of conductors", "what_changes": "the face", "about": "These values are gathered from the members' own records, and the series may have further members that aren't given here. A pair of members is compared in the methods that have both. The methods disagree on it if two put it in opposite orders, each by more than any stated margin, and it's otherwise too close to tell if one is within that margin. Signs are counted likewise. A percentage is null where the mean size is within the margin. Agreement between methods doesn't show that they're right.", "quantities": [{"quantity": "the reaction's energy, in eV", "methods_and_checks": ["Plane-wave PAW DFT. rev-vdW-DF2 made the structures and vibrations, from starts that learned potentials proposed, and r²SCAN+rVV10, optB88-vdW and RPBE are single points on those structures. optB88-vdW is close kin to rev-vdW-DF2, so their agreement shows little, and RPBE has no dispersion, so it binds large fragments too weakly. A star marks what is adsorbed. Each fragment is alone in its cell on a clean face, where a film that grows is crowded and rough. Energies are electronic, with no zero-point energy unless they say so. Against 9 binding energies of H, O and small molecules on Ru, Rh and Ir, derived from measurements, the mean absolute error was 0.33 eV (29% of the mean size) in rev-vdW-DF2, 0.49 (43%) in r²SCAN+rVV10, 0.33 (29%) in optB88-vdW and 0.29 (25%) in RPBE. In rev-vdW-DF2, all of them were too strong. RPBE's error is mostly that of NH₃ and two alkanes, which it binds too weakly or not at all. In rev-vdW-DF2, 7 differences between them of over 0.2 eV (0.61 on average) were 25% off, and 100% had the right sign. So rev-vdW-DF2 missed our pass mark (0.2 eV and 25%, with differences under 50% off and 85% right in sign). Trends between faces are barely tested. No measured case had a halogen, a precursor or a large ligand, or was on Mo or a compound."], "members": [{"member": "Ir(111)", "rev-vdW-DF2": 0.34, "r²SCAN+rVV10": 0.34, "optB88-vdW": 0.28, "RPBE": 0.17}, {"member": "Ir(211)", "rev-vdW-DF2": -0.04, "r²SCAN+rVV10": -0.24, "optB88-vdW": 0.0, "RPBE": -0.03}, {"member": "Rh(111)", "rev-vdW-DF2": 0.6, "r²SCAN+rVV10": 0.61, "optB88-vdW": 0.59, "RPBE": 0.45}, {"member": "Rh(211)", "rev-vdW-DF2": 0.27, "r²SCAN+rVV10": 0.07, "optB88-vdW": 0.41, "RPBE": 0.58}, {"member": "Ru(0001)", "rev-vdW-DF2": 0.26, "r²SCAN+rVV10": 0.22, "optB88-vdW": 0.33, "RPBE": 0.34}], "agreement": {"margin": 0.05, "all methods but RPBE": {"on_each_member's_sign": {"agree": 4, "disagree": 0, "too_close_to_tell": 1}, "on_each_pair's_order": {"agree": 7, "disagree": 2, "too_close_to_tell": 1}}, "all methods": {"on_each_member's_sign": {"agree": 4, "disagree": 0, "too_close_to_tell": 1}, "on_each_pair's_order": {"agree": 6, "disagree": 4}}, "r²SCAN+rVV10 against rev-vdW-DF2": {"on_each_member's_sign": {"agree": 4, "disagree": 0, "too_close_to_tell": 1}, "on_each_pair's_order": {"agree": 9, "disagree": 0, "too_close_to_tell": 1}, "mean_difference": -0.086, "mean_absolute_difference_as_percent_of_the_mean_size": 29.8, "mean_absolute_difference_in_changes_between_members_as_percent_of_their_mean_size": 45.6}, "optB88-vdW against rev-vdW-DF2": {"on_each_member's_sign": {"agree": 4, "disagree": 0, "too_close_to_tell": 1}, "on_each_pair's_order": {"agree": 7, "disagree": 1, "too_close_to_tell": 2}, "mean_difference": 0.036, "mean_absolute_difference_as_percent_of_the_mean_size": 21.2, "mean_absolute_difference_in_changes_between_members_as_percent_of_their_mean_size": 35.3}, "RPBE against rev-vdW-DF2": {"on_each_member's_sign": {"agree": 4, "disagree": 0, "too_close_to_tell": 1}, "on_each_pair's_order": {"agree": 6, "disagree": 3, "too_close_to_tell": 1}, "mean_difference": 0.016, "mean_absolute_difference_as_percent_of_the_mean_size": 47.7, "mean_absolute_difference_in_changes_between_members_as_percent_of_their_mean_size": 87.5}}}, {"quantity": "the barrier, as the rise from the reactants to the highest of them, the top and the products, in eV", "methods_and_checks": ["Plane-wave PAW DFT. rev-vdW-DF2 made the structures and vibrations, from starts that learned potentials proposed, and r²SCAN+rVV10, optB88-vdW and RPBE are single points on those structures. optB88-vdW is close kin to rev-vdW-DF2, so their agreement shows little, and RPBE has no dispersion, so it binds large fragments too weakly. A star marks what is adsorbed. Each fragment is alone in its cell on a clean face, where a film that grows is crowded and rough. Energies are electronic, with no zero-point energy unless they say so. Against 15 barriers of small molecules on Ru, Rh, Ir and NiAl, derived from measurements (three are those of functionals that match molecular beams, one of them RPBE), the mean absolute error was 0.41 eV (46% of the mean size) in rev-vdW-DF2, 0.50 (55%) in r²SCAN+rVV10, 0.35 (39%) in optB88-vdW and 0.16 (18%) in RPBE. On average rev-vdW-DF2 put the 7 from the gas 0.56 eV (77%) too low, the 5 splittings on the surface 0.29 eV (31%) too low and the 3 recombinations 0.28 eV (22%) too high. In rev-vdW-DF2, 29 differences between them of over 0.2 eV (0.87 on average) were 58% off, and 86% had the right sign. So rev-vdW-DF2 missed our pass mark (0.2 eV and 25%, with differences under 50% off and 85% right in sign). RPBE met it. Trends between faces are barely tested. No measured case had a halogen, a precursor or a large ligand, or was on Mo or a silicide."], "members": [{"member": "Ir(111)", "rev-vdW-DF2": 0.98, "r²SCAN+rVV10": 1.02, "optB88-vdW": 0.96, "RPBE": 0.84}, {"member": "Ir(211)", "rev-vdW-DF2": 0.87, "r²SCAN+rVV10": 0.75, "optB88-vdW": 0.93, "RPBE": 0.92}, {"member": "Rh(111)", "rev-vdW-DF2": 1.14, "r²SCAN+rVV10": 1.19, "optB88-vdW": 1.13, "RPBE": 1.01}, {"member": "Rh(211)", "rev-vdW-DF2": 0.82, "r²SCAN+rVV10": 0.72, "optB88-vdW": 0.91, "RPBE": 0.85}, {"member": "Ru(0001)", "rev-vdW-DF2": 0.84, "r²SCAN+rVV10": 0.84, "optB88-vdW": 0.91, "RPBE": 0.91}], "agreement": {"margin": 0.05, "all methods but RPBE": {"on_each_member's_sign": {"agree": 5, "disagree": 0}, "on_each_pair's_order": {"agree": 4, "disagree": 0, "too_close_to_tell": 6}}, "all methods": {"on_each_member's_sign": {"agree": 5, "disagree": 0}, "on_each_pair's_order": {"agree": 4, "disagree": 2, "too_close_to_tell": 4}}, "r²SCAN+rVV10 against rev-vdW-DF2": {"on_each_member's_sign": {"agree": 5, "disagree": 0}, "on_each_pair's_order": {"agree": 7, "disagree": 0, "too_close_to_tell": 3}, "mean_difference": -0.026, "mean_absolute_difference_as_percent_of_the_mean_size": 6.7, "mean_absolute_difference_in_changes_between_members_as_percent_of_their_mean_size": 61.5}, "optB88-vdW against rev-vdW-DF2": {"on_each_member's_sign": {"agree": 5, "disagree": 0}, "on_each_pair's_order": {"agree": 4, "disagree": 0, "too_close_to_tell": 6}, "mean_difference": 0.038, "mean_absolute_difference_as_percent_of_the_mean_size": 5.4, "mean_absolute_difference_in_changes_between_members_as_percent_of_their_mean_size": 38.5}, "RPBE against rev-vdW-DF2": {"on_each_member's_sign": {"agree": 5, "disagree": 0}, "on_each_pair's_order": {"agree": 4, "disagree": 2, "too_close_to_tell": 4}, "mean_difference": -0.024, "mean_absolute_difference_as_percent_of_the_mean_size": 9.0, "mean_absolute_difference_in_changes_between_members_as_percent_of_their_mean_size": 76.9}}}]}